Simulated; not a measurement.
{"formula": "La5InTe4", "space_group": "I4/m", "property": "plasma frequency and Fermi velocity", "method": {"name": "r²SCAN+rVV10", "program": "The DFT code and BoltzTraP2 26.3.1", "known_error": "In our tests on 28 metals, its plasma frequencies missed the measured ones by 13% in the median and were mostly too high, most of all in the magnets Fe and FeSn, at 1.7 and 2.6 times the measured."}, "notes": ["BoltzTraP2 interpolated the bands from 94 irreducible k-points. The sums over the Fermi surface are at 300 K, without spin–orbit coupling. The plasma frequency is Drude's, unscreened. All electrons are taken to have one mean free path λ, which isn't calculated. Correlations that make electrons heavier are left out."], "structure": {"cell": {"a": 10.275, "c": 6.478}, "sites": [["La", "2a", 0, 0, 0], ["La", "8h", 0.2044, 0.401, 0], ["In", "2b", 0, 0, 0.5], ["Te", "8h", 0.0985, 0.6984, 0]], "relaxed_in": "r²SCAN+rVV10", "starting_structure": "a calculated one from the Alexandria database"}, "values": {"plasma_frequency_eV": 2.91, "rms_fermi_velocity_1e5_m_per_s": 5.03, "resistivity_times_mean_free_path_1e-16_ohm_m2": 30.1, "lowest_plasma_frequency_eV": 2.73, "highest_plasma_frequency_eV": 3.24, "resistivity_times_mean_free_path_along_best_axis_1e-16_ohm_m2": 24.6, "resistivity_times_mean_free_path_along_worst_axis_1e-16_ohm_m2": 33.9}, "ground_state": {"method": "r²SCAN+rVV10", "program": "dft", "energy_above_hull_meV_per_atom": 0, "magnetic_order": "none"}, "notes_on_the_results": {"notes": ["The plasma frequency is 2.73 eV in the ab plane and 3.24 along c, with a root mean square of 2.91. On their own k-mesh, these sums have 0.44 states per eV and atom at the Fermi level.", "The resistivity times λ is 33.9 × 10⁻¹⁶ Ω m² in the ab plane and 24.6 along c, with a harmonic mean of 30.1."]}, "run_times": {"this_property": ["r²SCAN+rVV10 single point with band energies, 3 runs (10 atoms, 160 k-points): from 11 s (bands at 42 k-points) to 27 s (bands at 320 k-points) on 16 vCPUs (AMD EPYC), summing to 58 s.", "BoltzTraP2, band interpolation and Boltzmann transport, 2 runs (10 atoms, 7 bands): 3 s (42 irreducible k-points) and 3 s (94 irreducible k-points) on 4 vCPUs (Intel Xeon).", "Together these used 16 vCPU-minutes."]}}